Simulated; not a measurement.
{"formula": "Li3PS4", "space_group": "Pmn2_1", "property": "elastic stiffness", "method": {"name": "r²SCAN, from the stresses under strains of about 1% with the atoms relaxed, at 0 K", "program": "dft", "known_error": "In our tests of r²SCAN on semiconductors and insulators without moments, the bulk modulus was typically 6% from the measured one (167 crystals), and the shear modulus 4%, mostly too high (57)."}, "notes": ["The constants are the independent ones, in Voigt's notation, with x along a and y in the plane of a and b.", "The first three moduli are a polycrystal's, as Hill's means of Reuss's and Voigt's bounds, and they give the sound speeds and the Debye temperature. The hydrostatic bulk modulus is a single crystal's, in the limit of zero pressure. The minimum conductivity is Cahill's estimate of what vibrations alone would carry in the same solid fully disordered, at high temperature, and isn't the crystal's.", "An elastically stable crystal can still have unstable vibrations.", "The remaining notes are on the crystal's structure and ground state.", "The gap in r²SCAN is typically 20 to 30% too narrow, by our tests."], "structure": {"cell": {"a": 7.732, "b": 6.578, "c": 6.188}, "sites": [["Li", "2a", 0, 0.1467, 0], ["Li", "4b", 0.2435, 0.3162, 0.4904], ["P", "2a", 0, 0.8181, 0.4898], ["S", "2a", 0, 0.1117, 0.6001], ["S", "2a", 0, 0.8096, 0.1583], ["S", "4b", 0.2177, 0.6727, 0.5993]], "relaxed_in": "r²SCAN", "starting_structure": "a calculated one from the Materials Cloud three-dimensional crystals database, as copied in the data set Massive Atomic Diversity"}, "values": {"bulk_modulus_GPa": 33.6, "shear_modulus_GPa": 14.7, "young_modulus_GPa": 38.4, "poisson_ratio": 0.31, "elastically_stable": true, "elastic_constants_GPa": {"C11": 47.4, "C12": 27.4, "C13": 22.8, "C22": 52.3, "C23": 21.5, "C33": 59.9, "C44": 13.5, "C55": 16.7, "C66": 14.9}, "density_g_per_cm3": 1.9, "hydrostatic_bulk_modulus_GPa": 33.6, "bulk_modulus_bounds_GPa": [33.6, 33.6], "shear_modulus_bounds_GPa": [14.4, 14.9], "universal_anisotropy_index": 0.15, "bulk_over_shear_modulus": 2.3, "young_moduli_along_x_y_z_GPa": [30.4, 35.0, 47.0], "linear_compressibilities_along_x_y_z_per_TPa": [11.3, 9.52, 8.99], "longitudinal_sound_speed_km_per_s": 5.29, "transverse_sound_speed_km_per_s": 2.78, "mean_sound_speed_km_per_s": 3.11, "debye_temperature_K": 343, "minimum_lattice_thermal_conductivity_W_per_m_K": 0.83}, "measured": ["Measured on Li3PS4 (amorphous): Young's modulus 17 GPa (75Li2S-25P2S5 glass, approximate, compression stress-strain curve).", "Measured on Li3PS4 (amorphous): Young's modulus 23 GPa (75Li2S-25P2S5 glass, approximate, ultrasonic velocities)."], "ground_state": {"method": "r²SCAN", "program": "dft", "energy_above_hull_meV_per_atom": 0, "magnetic_order": "none"}, "run_times": {"this_property": ["r²SCAN relaxation in a fixed cell for the elastic constants, 7 runs (16 atoms, 72 k-points): from 7 s (3 steps) to 20 s (5 steps) on 16 vCPUs (AMD EPYC), summing to 1.7 min."]}}